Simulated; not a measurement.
{"formula": "Y2MgCrO6", "space_group": "P-1", "property": "magnetic ground state among collinear orders", "method": {"name": "r²SCAN+U (U = 1 eV on Cr)", "program": "dft", "known_error": "On oxides and halides with a U in our tests, it told rightly whether a magnet has a net moment or is an antiferromagnet in 158 of 184, missed measured ordered moments by 0.3 μB on average, and gave an order to 10 of 11 that really have none. Its competing phases and elements may have used one too. Put on one zero, their energies agreed within 0.13 meV per atom in nine of ten, but about one magnetic run in fifty ended in another state."}, "notes": ["The moments are spins alone, and a site's is that within a sphere whose radius is about 0.4 of its atom's shortest bond."], "caution": "Some of these results are doubtful; see the notes after them.", "values": {"magnetic_order": "antiferromagnetic", "kind_of_order_is_decided_in_this_method": false, "net_moment_μB_per_formula_unit": 0.0, "site_moments_μB": {"Cr": [1.66, -1.66]}, "list_of_orders": [{"order": "the ground state's order (spins opposed in none of the Cr–Cr pairs at 5.31 Å, all at 5.36 Å, half at 5.38 Å and half at 5.41 Å)", "energy_meV_per_magnetic_atom": -0.4}, {"order": "spins opposed in all of the Cr–Cr pairs at 5.31 Å, all at 5.36 Å, all at 5.38 Å and none at 5.41 Å", "energy_meV_per_magnetic_atom": 0.0}, {"order": "parallel spins", "energy_meV_per_magnetic_atom": 0}, {"order": "spins opposed in none of the Cr–Cr pairs at 5.31 Å, all at 5.36 Å, half at 5.38 Å and all at 5.41 Å", "energy_meV_per_magnetic_atom": 0.4}]}, "structure": {"cell": {"a": 5.314, "b": 5.381, "c": 5.362, "alpha": 91.33, "beta": 119.1, "gamma": 119.15}, "sites": [["Y", "2i", 0.4977, 0.7252, 0.2472], ["Mg", "1a", 0, 0, 0], ["Cr", "1g", 0, 0.5, 0.5], ["O", "2i", 0.1204, 0.3187, 0.8103], ["O", "2i", 0.1299, 0.3216, 0.3238], ["O", "2i", 0.4727, 0.8461, 0.7417]], "relaxed_in": "r²SCAN+U (U = 1 eV on Cr)", "starting_structure": "a calculated one from the Alexandria database"}, "ground_state": {"method": "r²SCAN+U", "program": "dft", "energy_above_hull_meV_per_atom": 54}, "notes_on_the_results": {"notes": ["By their coarse meshes of k-points, the list's energies can be several meV off.", "Another structure of this formula, one from our own calculations in space group P2_1/c, lies 51 meV per atom below the crystal.", "The magnetic order is undecided, since the lowest states are too close to rank with confidence. One of them has a net moment of 2.0 μB per formula unit, and the values are for another. Spins are parallel out to 5.31 Å, and opposed in all of the Cr–Cr pairs at 5.36 Å and in half at 5.38 Å. The spins form alternating (001) layers, 4.4 Å apart.", "This is the lowest state found from nine collinear starts. The list's distances and energies, per Cr, are from rougher runs with fewer k-points, on the structure relaxed from parallel spins. With the full k-points, and relaxed only where that promised a gain, this state lies 0.4 meV per Cr below parallel spins. Relaxing this order promised next to no gain, so its structure is the one to which the parallel start relaxed. The gap depends on the order: in r²SCAN+U and on the same k-points, another state, with a net moment of 2.0 μB per formula unit, has a gap that is 0.29 eV narrower. In the rougher runs, an opposed order at 0.0 meV per Cr has a gap in r²SCAN+U that is 0.37 eV wider than parallel spins'. The list leaves out further states, from +0.8 up.", "The electrons with a U may settle in several states, and this is the lowest that a search found in this cell.", "In our tests on oxides of tetravalent or pentavalent Cr, so narrow a gap in r²SCAN with a U was typically a quarter of HSE06's. So it may be several times too narrow, though the only one that we could set against measurement was too wide."]}}